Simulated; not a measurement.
{"formula": "RbCuMnSe2", "space_group": "I-4m2", "property": "magnetocrystalline anisotropy and orbital moments", "method": {"name": "r²SCAN with spin–orbit coupling, in the projected form, by second variation", "program": "dft", "known_error": "On insulators with first-row d³ or high-spin d⁵ ions in our tests, it missed the measured anisotropy by up to 0.35 meV per magnetic atom. On eight of those in the DFT code, second variation missed by up to 0.13 meV, which was half of that crystal's measured value, and gave the wrong sign for one with a tiny anisotropy. r²SCAN has no unique form for spins that can tilt. On 60 random magnets with small cells, in the DFT code but with older PAW data and coarser k-meshes, the spin–orbit part in its multicollinear form, which we trust less, differed from the projected form's by a median of 21%, and had the other sign for 6. In the projected form, second variation came within 10% of self-consistent runs for 56 of the 58 of those that had both."}, "notes": ["In the calculated order, spins are opposed in all of the Mn–Mn pairs at 4.10 Å and in none at 5.80 Å. The real crystal's pattern can be another.", "The anisotropy is for 0 K, and includes the dipolar energy. We haven't tested the orbital moments against measurements.", "The remaining notes are on the crystal's structure and ground state.", "r²SCAN can choose the wrong magnetic order, or give one to a crystal that really has none."], "caution": "Some of these results are doubtful; see the notes after them.", "values": {"anisotropy_constant_MJ_per_m3": 0.033, "anisotropy_energy_meV_per_magnetic_atom": 0.025, "easy_axis": "c", "hard_axis": "[110]", "direction_is_clear_of_the_known_error": false, "orbital_moments_μB": {"spins along c": {"Mn": 0.017}, "spins along [1 −1 0]": {"Mn": 0.016}}}, "structure": {"cell": {"a": 4.102, "c": 14.275}, "sites": [["Rb", "2a", 0, 0, 0], ["Cu", "2c", 0, 0.5, 0.25], ["Mn", "2d", 0, 0.5, 0.75], ["Se", "4e", 0, 0, 0.353]], "relaxed_in": "r²SCAN", "starting_structure": "a calculated one, made by putting other elements into a structure from the Materials Project or the Crystallography Open Database and relaxing it with the learned potential PET-OMat"}, "ground_state": {"method": "r²SCAN", "program": "dft", "energy_above_hull_meV_per_atom": 0, "magnetic_order": "antiferromagnetic"}, "notes_on_the_results": {"notes": ["Spin–orbit coupling is added to the collinear state by second variation. In r²SCAN the spin moments within atomic spheres are Mn ±4.11 μB. Without spin–orbit coupling, and on a rough k-mesh, the gap is about 1.9 eV.", "The easiest direction comes out as c. Spins along [1 −1 0] cost 0.0249 meV per magnetic atom more, and along [110], the hardest, 0.0277. The barrier between the first two is K = 0.0332 MJ/m³, to within about 0.0004 from the k-points and their smearing. K is less than semilocal functionals usually miss by in an insulator, so which direction is easier isn't settled. The order has less symmetry than the crystal, and this is for the domain whose spins are reversed by the shortest step along [1 −1 1] and kept by that along [111].", "In meV per magnetic atom, the energy along [1 −1 0] less that along c is made of −0.0021 from spin–orbit coupling in second variation and +0.0270 from the dipolar fields between the atoms (without a sample's shape). Half the change in each element's spin–orbit energy is Rb −0.0001, Cu −0.0409, Mn +0.0103, Se +0.0294. That splits what two elements cause together equally between them, and would add up to the first part if second order were exact.", "Orbital moments are means over a site's atoms, projected on orthogonalised (Löwdin) atomic orbitals, in second variation, and positive where parallel to the atom's spin.", "The elements' parts nearly cancel, so second variation may be far off a self-consistent result.", "The dipolar part is summed over the spin density of the run without spin–orbit coupling. It leaves out each atom's field on itself, taking an atom to be all the points that lie nearest to it. With touching spheres as the atoms, it would be +0.0283 meV per magnetic atom, in place of +0.0270.", "In its projected form, r²SCAN sees the spin density only along the direction that is being tested, so a tilt of the spins away from that direction has no exchange field.", "The finest k-mesh has 288 points, with a smearing of 0.05 eV. The directions are compared by their free energies at that smearing. The PAW data and the cutoff, of 528 eV, are the defaults of the DFT code.", "The remaining notes are on the crystal's structure and ground state.", "Without a U, the gap in r²SCAN of a compound with moments on an open d shell can be several times too narrow."]}, "run_times": {"this_property": ["r²SCAN single point (10 atoms, 36 k-points, spin-polarised): 24 s on 4 vCPUs (Intel Xeon).", "NumPy and SciPy, dipolar sum over the spin density: 8 s on 4 vCPUs (Intel Xeon).", "r²SCAN single point with force-theorem magnetic anisotropy, continued from the converged state, 2 runs (10 atoms, 36 k-points, spin-polarised): 47 s and 2.5 min (288-point k-mesh for the non-self-consistent bands) on 4 vCPUs (Intel Xeon).", "Together these used 15 vCPU-minutes."]}}